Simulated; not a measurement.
{"material": "P-3m1 Mg(OH)₂(0001) on Fm-3m Ir(111)", "what": "A dielectric film's permittivity, and the inverse capacitance of its ideal interface, calculated in r²SCAN+rVV10", "check_against_measurements": "The interface capacitance from this method failed its check against measurements, so it is only an ideal, abrupt interface's and shouldn't be taken for a real device's. On six measured capacitors it did worse than guessing, being about 60 m²/F too low for two of amorphous Al₂O₃, for which sapphire stood in, and from 7 too low to 9 too high for the others. The permittivities were far better than guessing, but also missed the bars that were set beforehand: the static one through a few crystals with soft modes, and the electronic one narrowly.", "cell": {"method": "Both lattices are from r²SCAN+rVV10 in VASP, and the electrode is strained to fit the film. This is the pair's smallest fit, whose faces needn't be those that would grow. The learned potential PET-MAD, with D3's dispersion, relaxed 32 placings and chose the endings and how the two lie. r²SCAN+rVV10 in our DFT code then relaxed the stack to 0.01 eV/Å, within any symmetry that it nearly had, and with the electrode's last 3 Å held where that potential left it. The DFT runs have no spin. It wasn't searched for unstable modes, and nothing tests whether the two would react.", "film": {"bulk_lattice_lengths_A": [3.12, 3.12, 4.574], "atoms": 75, "thickness_between_outer_atoms_A": 22.4, "plane_at_the_interface_before_relaxing": "3 H"}, "electrode": {"bulk_lattice_lengths_A": [3.833, 3.833, 3.833], "atoms": 20, "thickness_between_outer_atoms_A": 8.8, "plane_at_the_interface_before_relaxing": "4 Ir", "strain_in_the_plane": "−0.3% and −0.3%"}, "shortest_distance_across": "2.57 Å, from the electrode's Ir to the film's H"}, "definitions": "The permittivity is along the film's normal. For a film of thickness t, 1/C per area is t/(ε ε₀) plus this one interface's inverse capacitance, and a capacitor's other interface adds its own. t counts from where the film would begin if all its atoms had the density of its middle, and each Å by which that plane is moved into the film adds 11.29/ε m²/F. A negative value only means that the film acts thinner than t. The added oxide thickness is the same quantity in Å of SiO₂. The electrode's imperfect screening is included. A small part of that, the Fermi level's rise within its bands, was worked out from its levels outside the program. Here t counts from 1.98 Å above the electrode's highest atom. Our DFT code's own output counts t from the input's dielectric_boundary, midway between the two sides, and lacks that small part, so it prints another value.", "with_relaxed_ions": {"method": "r²SCAN+rVV10, on 6×6 k-points with 0.15 eV of Gaussian smearing. A charged sheet over the film draws in 3×10¹² electrons per cm², and the values come from a straight line through the potential's change in the film. The ions relax in its field, at 0 K, with the film free along its normal and in shear but clamped in its plane. Constant forces cancel those that the first relaxation left.", "program": "Our DFT code (PAW, 500 eV)", "known_error": "The permittivity was a median of 4% from measurements at room temperature, on 39 crystals, but four of the five measured above 30 came out 18 to 110% too high. The inverse capacitance failed its check, and in trials on about 40 stacks a thicker film, a tighter relaxation or an electrode's finer k-mesh moved it by up to 0.8 m²/F, but for one that then fell into another structure.", "warnings": ["Some of these results are doubtful; see the notes after them."], "errors_from_the_lines_bend_and_any_leak_alone": {"permittivity": 0.02, "inverse_capacitance_m2_per_F": 0.2}, "static_permittivity": 4.22, "inverse_interface_capacitance_m2_per_F": -3.4, "added_oxide_thickness_A": -1.2, "notes_on_the_results": {"warnings": ["The gate stack's results may be far off because 1.0% of the carriers leaked into the film. Try fewer carriers or a smaller smearing width. If the film atoms closest to the channel are conducting, move dielectric_boundary past them."]}}, "with_frozen_ions": {"method": "r²SCAN+rVV10, on 6×6 k-points with 0.15 eV of Gaussian smearing. A charged sheet over the film draws in 3×10¹² electrons per cm², and the values come from a straight line through the potential's change in the film. The ions are frozen.", "program": "Our DFT code (PAW, 500 eV)", "known_error": "The permittivity was 5% too high on average, against 36 measured crystals. This inverse capacitance wasn't compared with measurements. A k-mesh twice as fine moved it by up to 0.3 m²/F on ten electrodes. VASP repeated it within 0.5 on five of the six stacks that had a value in both codes.", "warnings": ["Some of these results are doubtful; see the notes after them."], "errors_from_the_lines_bend_and_any_leak_alone": {"permittivity": 0.005, "inverse_capacitance_m2_per_F": 0.1}, "electronic_permittivity": 2.58, "inverse_interface_capacitance_m2_per_F": -1.6, "added_oxide_thickness_A": -0.6, "notes_on_the_results": {"warnings": ["The gate stack's results may be far off because 1.0% of the carriers leaked into the film. Try fewer carriers or a smaller smearing width. If the film atoms closest to the channel are conducting, move dielectric_boundary past them."]}}, "bulk_crystal": {"method": "The dielectric response of the film's bulk crystal in r²SCAN+rVV10, along the film's normal, at 0 K and in a fixed cell", "program": "our DFT code", "known_error": "Against measurements, the electronic value was 5% too high on average (41 crystals). The static one was a median of 5% off (43), but up to 60% too high where a mode is soft, and over three times too high in rutile.", "pressure_at_this_lattice_GPa": 1.1, "static_permittivity": 4.1, "electronic_permittivity": 2.56}, "structure": {"about": "As relaxed above. The first 75 atoms are the film's.", "cell_in_the_plane_A": [[0.0, 5.404], [-4.68, -2.702]], "symbols": "H O Mg O H H O Mg O H H O Mg O H H O Mg O H H O Mg O H H O Mg O H H O Mg O H H O Mg O H H O Mg O H H O Mg O H H O Mg O H H O Mg O H H O Mg O H H O Mg O H H O Mg O H Ir Ir Ir Ir Ir Ir Ir Ir Ir Ir Ir Ir Ir Ir Ir Ir Ir Ir Ir Ir", "positions_A": "-1.62 0.95 39.49; -1.58 0.91 38.54; -3.13 -0.01 37.50; -3.15 1.79 36.47; -3.31 1.79 35.52; -1.67 1.06 34.88; -1.58 0.91 33.93; -3.13 -0.01 32.89; -3.16 1.79 31.85; -3.35 1.78 30.90; -1.68 1.08 30.26; -1.58 0.91 29.32; -3.13 -0.01 28.28; -3.16 1.79 27.23; -3.35 1.78 26.29; -1.68 1.09 25.65; -1.58 0.92 24.71; -3.13 -0.01 23.67; -3.16 1.79 22.62; -3.36 1.77 21.68; -1.68 1.11 21.04; -1.59 0.92 20.10; -3.13 -0.01 19.06; -3.17 1.79 18.03; -3.36 1.80 17.08; -3.06 3.60 39.49; -3.12 3.60 38.54; -4.69 2.69 37.56; -4.69 -0.92 36.47; -4.60 -1.07 35.52; -2.94 -1.81 34.88; -3.11 -1.81 33.93; -0.01 -0.01 32.95; 0.00 1.77 31.85; 0.10 1.61 30.90; -2.92 -1.81 30.26; -3.11 -1.81 29.32; -0.01 -0.01 28.34; 0.00 1.77 27.23; 0.11 1.61 26.29; -2.91 -1.82 25.65; -3.11 -1.81 24.71; -0.01 -0.01 23.73; 0.00 1.77 22.62; -4.56 -1.10 21.68; -2.90 3.58 21.04; -3.11 3.59 20.10; -0.01 -0.01 19.14; -4.67 -0.94 18.03; -4.58 -1.11 17.08; -4.72 0.82 39.49; -4.70 0.88 38.54; -1.57 2.69 37.47; -1.56 4.51 36.47; -1.48 4.65 35.52; -4.79 0.72 34.88; -4.71 0.87 33.93; -1.57 2.69 32.83; -1.56 4.51 31.85; -1.48 4.68 30.90; -4.81 0.71 30.26; -4.71 0.87 29.32; -1.57 2.69 28.21; -1.56 4.52 27.23; -1.48 4.69 26.29; -4.81 0.71 25.65; -4.71 0.87 24.71; -1.57 2.69 23.59; -1.56 4.52 22.62; -1.48 -0.70 21.68; -0.15 3.40 21.04; -0.03 3.57 20.10; -1.57 2.69 18.96; -1.56 -0.88 18.03; -1.46 -0.72 17.08; -1.57 -0.01 6.00; -2.35 -1.36 8.17; -0.79 4.04 10.38; -1.57 -0.01 12.59; -2.36 -1.36 14.77; -1.57 2.69 6.00; -2.35 1.34 8.17; -0.79 1.34 10.38; -1.57 2.69 12.59; -2.35 1.34 14.77; -3.91 -1.36 6.00; -0.01 -0.01 8.17; -3.13 2.69 10.38; -3.91 -1.36 12.59; -0.01 -0.01 14.76; -3.91 1.34 6.00; -0.01 2.69 8.17; -3.13 -0.01 10.38; -3.91 1.34 12.59; -0.01 2.70 14.77"}, "run_times": ["structure search with the learned potential PET-MAD and D3 (95 atoms): 270 s on 16 vCPUs (AMD EPYC).", "r²SCAN+rVV10 relaxation of the stack in our DFT code (95 atoms): 167 s on 16 vCPUs (AMD EPYC).", "r²SCAN+rVV10 gating of the stack with frozen ions in our DFT code (95 atoms): 163 s on 16 vCPUs (AMD EPYC).", "r²SCAN+rVV10 gating of the stack with relaxed ions in our DFT code (95 atoms): 675 s on 16 vCPUs (AMD EPYC).", "r²SCAN+rVV10 dielectric response of the bulk crystal in our DFT code (5 atoms): 28 s on 16 vCPUs (AMD EPYC)."]}